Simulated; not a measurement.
{"formula": "RbTlIrCl6", "space_group": "P312", "property": "magnetic ground state among collinear orders", "method": {"name": "r²SCAN+rVV10", "program": "dft", "known_error": "On insulators without a U in our tests, it told rightly whether a magnet has a net moment or is an antiferromagnet in 124 of 135, missed measured ordered moments by 0.4 μB on average, and gave an order to 9 of 22 that really have none. Its competing phases and elements may have used any of our builds. Put on one zero, their energies agreed within 0.13 meV per atom in nine of ten, but about one magnetic run in fifty ended in another state."}, "notes": ["The moments are spins alone, and a site's is that within a sphere whose radius is about 0.4 of its atom's shortest bond.", "The values with spin–orbit coupling rest on a further run, with no atom moved and the spins started along c. All the others leave it out.", "With spin–orbit coupling a gap in r²SCAN+rVV10 is usually too narrow, so it needn't be nearer the real one than the gap without."], "caution": "Some of these results are doubtful; see the notes after them.", "values": {"magnetic_order": "antiferromagnetic", "kind_of_order_is_decided_in_this_method": true, "net_moment_μB_per_formula_unit": 0.0, "site_moments_μB": {"Tl": [0.16, -0.16], "Ir": [0.24, -0.24], "Cl": [0.06, -0.06]}, "with_spin_orbit": {"sizes_of_spin_moments_μB": {"Tl": 0.12, "Ir": 0.17}}, "without_it_on_the_same_k_points": {"sizes_of_spin_moments_μB": {"Tl": 0.16, "Ir": 0.24}}, "list_of_orders": [{"order": "the ground state's order (spins opposed in none of the Ir–Tl pairs at 4.08 Å and all of the Tl–Tl pairs at 6.47 Å)", "energy_meV_per_magnetic_atom": -5.0}, {"order": "parallel spins", "energy_meV_per_magnetic_atom": 0}, {"order": "spins opposed in 1/3 of the Ir–Tl pairs at 4.08 Å and none of the Tl–Tl pairs at 6.47 Å (0.1 μB on Ir)", "energy_meV_per_magnetic_atom": 5.3}]}, "structure": {"cell": {"a": 7.059, "c": 6.468}, "sites": [["Rb", "1a", 0, 0, 0], ["Tl", "1d", "1/3", "2/3", 0.5], ["Ir", "1f", "2/3", "1/3", 0.5], ["Cl", "6l", 0.3984, 0.0634, 0.71]], "relaxed_in": "r²SCAN+rVV10", "starting_structure": "a calculated one from the Alexandria database"}, "ground_state": {"method": "r²SCAN+rVV10", "program": "dft", "energy_above_hull_meV_per_atom": 107}, "notes_on_the_results": {"notes": ["By their coarse meshes of k-points, the list's energies can be several meV off.", "Spins are opposed in all of the Ir–Ir pairs at 6.47 Å and in none at 7.06 Å. The spins form alternating (001) layers, 6.5 Å apart.", "This is the lowest state found from five collinear starts. The list's distances and energies, per Ir, are from rougher runs with fewer k-points, on the structure relaxed from parallel spins. With the full k-points, and relaxed only where that promised a gain, this state lies 5.1 meV per Ir below parallel spins. Relaxing this order promised next to no gain, so its structure is the one to which the parallel start relaxed. The list leaves out further states, from +6.2 up.", "In r²SCAN+rVV10, a gap as narrow as this crystal's is often half the real one, or less."]}}